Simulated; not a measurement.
{"material": "AlN, as a (0001) film at -3% biaxial strain", "series": ["AlN, in a cell of 48 formula units, as a film: the strain changes", "Wurtzites, in a cell of 48 formula units, as a film at -3% strain: the host changes"], "method": "Plane-wave PAW DFT in our DFT code, with static nuclei, in a neutral periodic cell of 48 formula units, Al48N48. Structures were searched with the learned potential PET-MAD, which also proposed the steps, and relaxed on r²SCAN+rVV10's forces at the k-point (¼, ¼, ¼). Values in r²SCAN, PBEsol and LDA are each relaxed again in that functional, on its own lattice, and HSE06's are single points on the r²SCAN+rVV10 structures. Energies, gaps and charges are taken on four k-points that include Γ, after a search for lower electronic states, which also tries spin in the main method, and in the others if the gap is narrow. A gap is between the last filled and the first empty level there, a defect's included. The smooth cutoff is centred at 570 eV, or 510 eV in HSE06. The film is a bulk cell with no surfaces, whose plane is held at this strain from the same composition's stress-free wurtzite phase (positive is tensile). Its height is free. The RPA (with screening to 400 eV) is a single point on r²SCAN's orbitals, with the r²SCAN+rVV10 structures folded back to their small cells (8×8×5 k-points for 4 atoms). Coordinations are Hoppe's effective ones, with their weighted bond lengths. Uniform reversal is a climbing elastic band on which the columns of atoms along c are held in step. The atoms are otherwise free. A barrier is its top over the starting state. That top wasn't tested for a second unstable direction, so a lower way may lie beside it. The polarisation is half the charge that a reversal moves along c, by Berry phases. Those phases, and the images' and the reversed state's energies, are at (¼, ¼, ¼). The steepest slope is the field along c at which the band's own path would run downhill throughout. Nothing is relaxed in a field, so it only estimates the intrinsic coercive field. Real films switch by nuclei and moving walls, at lower fields. The free path holds no atoms, and its barrier depends on the cell's size. It was searched with PET-MAD, on which its way between the saddles rests. The other methods have only the saddle that is highest in the main one.", "known_errors": ["The checks against measurements give mean differences, for r²SCAN+rVV10 unless another method is named. Our marks were set beforehand. A value's is in brackets, and changes between compositions or stresses have to be within 50% of their size, with 80% going the right way.", "The polarisation, against the remanent one of AlScN, AlBN, AlYN, AlGdN, GaScN and ZnMgO films: 7% off on 15 values (mark 10%); the changes are 37% off; 6 of 6 go the right way. This met our marks.", "The steepest slope of a uniform reversal's energy against its polarisation, in stress-free cells, against alloy films' coercive fields: 4.0 times as large on 9 values (mark 50%). This missed our marks. In clamped AlScN it's 6 times. Films switch by nuclei and moving walls.", "That slope's relative changes, against those of coercive fields: the changes are 39% off; 12 of 14 go the right way. This met our marks.", "Barriers have no measured values. Other dopants weren't checked, nor the effects of vacancies.", "VASP's r²SCAN+rVV10 differs by 1% on 6 barriers (of 228 meV per formula unit on average).", "In undoped crystals, on 24 barriers (of 409 meV per formula unit on average), the differences from the RPA are 3% for r²SCAN+rVV10, 4% for r²SCAN, 8% for PBEsol, 4% for LDA and 2% for HSE06.", "The free path is searched twice, the second time harder, and the lower sound one is kept. ", "Our DFT code warns that the Berry phases' mesh is coarse, but 2×2×4 k-points changed 7 polarisations by 0.2% at most.", "Another quasi-random arrangement of the dopants changed 12 uniform barriers by 4% on average, and 19 meV per formula unit at most."], "starting_state": {"r²SCAN+rVV10": {"a_A": 3.011, "c_A": 5.05, "c_over_a": 1.677, "mean_u": 0.3735, "least_and_most_buckling_of_a_column_A": [0.64, 0.64], "volume_per_cation_site_A3": 19.82, "by_element": {"Al": {"coordination": 4.0, "bond_A": 1.86, "bader_charge_e": 2.5}, "N": {"coordination": 4.0, "bond_A": 1.86, "bader_charge_e": -2.5}}, "mean_stress_in_the_plane_GPa": -16.6}, "gap_eV": {"r²SCAN+rVV10": 5.31, "HSE06": 6.08}}, "uniform_reversal": {"by the layered hexagonal structure": {"motion": "Each buckled layer flattens, and buckles the other way.", "barrier_meV_per_formula_unit": {"r²SCAN+rVV10": 707.7, "r²SCAN": 707.1, "PBEsol": 664.0, "LDA": 685.1, "HSE06": 700.5, "RPA@r²SCAN": 699.9}, "polarisation_uC_per_cm2": {"r²SCAN+rVV10": 149.8, "r²SCAN": 149.4, "PBEsol": 149.0, "LDA": 151.7}, "steepest_slope_as_a_field_there_and_back_MV_per_cm": {"r²SCAN+rVV10": [53.7, 53.9], "r²SCAN": [53.9, 54.0], "PBEsol": [50.2, 50.3], "LDA": [52.2, 52.4]}, "reversed_state's_energy_meV_per_formula_unit": {"r²SCAN+rVV10": 0.0, "r²SCAN": 0.0, "PBEsol": 0.0, "LDA": 0.0}, "r²SCAN+rVV10": {"anions'_mean_travel_against_the_cations_A": 1.277, "effective_charge_of_an_anion_over_that_travel_e": -2.9, "images": {"charge_switched_uC_per_cm2": [0.0, 9.4, 24.9, 45.3, 72.8, 109.3, 149.8, 190.4, 226.7, 254.4, 275.7, 290.8, 299.5], "energy_meV_per_formula_unit": [0.0, 38.8, 134.9, 265.9, 444.3, 630.0, 708.0, 629.3, 444.4, 264.5, 127.7, 35.3, 0.0], "largest_force_left_eV_per_A": 0.05}}, "top": {"r²SCAN+rVV10": {"a_A": 3.011, "c_A": 4.57, "c_over_a": 1.518, "mean_u": 0.5, "least_and_most_buckling_of_a_column_A": [0.0, 0.0], "volume_per_cation_site_A3": 17.94, "by_element": {"Al": {"coordination": 3.1, "bond_A": 1.744, "bader_charge_e": 2.53}, "N": {"coordination": 3.1, "bond_A": 1.744, "bader_charge_e": -2.53}}, "mean_stress_in_the_plane_GPa": -62.6}, "gap_eV": {"r²SCAN+rVV10": 4.49, "HSE06": 5.17}}}}, "lowest_free_path_found": {"search": "PET-MAD relaxed 10 paths, towards 1 reversed state. The one that was kept, by its r²SCAN+rVV10 top, began as the route by the layered hexagonal structure, taken by single columns. It has 22 high summits in PET-MAD, of which r²SCAN+rVV10 refined 1.", "barrier_meV_per_formula_unit": {"r²SCAN+rVV10": 110.5, "r²SCAN": 105.8, "PBEsol": 108.6, "LDA": 113.0, "HSE06": 106.9}, "r²SCAN+rVV10": {"barrier_eV_per_cell": 5.3, "barrier_over_the_lowest_uniform_one": 0.16, "columns_at_the_top": {"under a fifth of the way": 18, "on their way": 1, "over four fifths of the way": 5}}, "top": {"r²SCAN+rVV10": {"a_A": 3.011, "c_A": 5.159, "c_over_a": 1.714, "mean_u": 0.4302, "least_and_most_buckling_of_a_column_A": [-0.7, 0.7], "volume_per_cation_site_A3": 20.25, "by_element": {"Al": {"coordination": 3.9, "bond_A": 1.851, "bader_charge_e": 2.51}, "N": {"coordination": 3.9, "bond_A": 1.851, "bader_charge_e": -2.51}}, "mean_stress_in_the_plane_GPa": -17.8}, "gap_eV": {"r²SCAN+rVV10": 4.81, "HSE06": 5.53}}}, "changes": {"from": "AlN, as a (0001) film at 0% biaxial strain", "the barrier to uniform reversal by the layered hexagonal structure, in meV per formula unit": {"r²SCAN+rVV10": 272.8, "r²SCAN": 266.8, "PBEsol": 267.0, "LDA": 279.8, "HSE06": 269.4, "RPA@r²SCAN": 264.1, "methods_agree_on_the_sign": "yes"}, "the barrier on the lowest free path found, in meV per formula unit": {"r²SCAN+rVV10": 14.6, "r²SCAN": 13.6, "PBEsol": 15.0, "LDA": 15.7, "HSE06": 13.9, "methods_agree_on_the_sign": "yes"}, "the polarisation that reverses by the layered hexagonal structure, in μC/cm²": {"r²SCAN+rVV10": 14.9, "r²SCAN": 14.7, "PBEsol": 15.2, "LDA": 15.7, "methods_agree_on_the_sign": "yes"}}, "r²SCAN+rVV10_structure_at_the_top_by_the_layered_hexagonal_structure": {"cell_A": [[9.032, 0.0, 0.0], [0.0, 10.429, 0.0], [0.0, 0.0, 9.139]], "fractional_positions": {"Al": "0.0000 0.0000 0.9684; 0.1667 0.2500 0.9684; 0.0000 0.1667 0.2184; 0.1667 0.4167 0.2184; 0.0000 0.0000 0.4684; 0.1667 0.2500 0.4684; 0.0000 0.1667 0.7184; 0.1667 0.4167 0.7184; 0.0000 0.5000 0.9684; 0.1667 0.7500 0.9684; 0.0000 0.6667 0.2184; 0.1667 0.9167 0.2184; 0.0000 0.5000 0.4684; 0.1667 0.7500 0.4684; 0.0000 0.6667 0.7184; 0.1667 0.9167 0.7184; 0.3333 0.0000 0.9684; 0.5000 0.2500 0.9684; 0.3333 0.1667 0.2184; 0.5000 0.4167 0.2184; 0.3333 0.0000 0.4684; 0.5000 0.2500 0.4684; 0.3333 0.1667 0.7184; 0.5000 0.4167 0.7184; 0.3333 0.5000 0.9684; 0.5000 0.7500 0.9684; 0.3333 0.6667 0.2184; 0.5000 0.9167 0.2184; 0.3333 0.5000 0.4684; 0.5000 0.7500 0.4684; 0.3333 0.6667 0.7184; 0.5000 0.9167 0.7184; 0.6667 0.0000 0.9684; 0.8333 0.2500 0.9684; 0.6667 0.1667 0.2184; 0.8333 0.4167 0.2184; 0.6667 0.0000 0.4684; 0.8333 0.2500 0.4684; 0.6667 0.1667 0.7184; 0.8333 0.4167 0.7184; 0.6667 0.5000 0.9684; 0.8333 0.7500 0.9684; 0.6667 0.6667 0.2184; 0.8333 0.9167 0.2184; 0.6667 0.5000 0.4684; 0.8333 0.7500 0.4684; 0.6667 0.6667 0.7184; 0.8333 0.9167 0.7184", "N": "0.0000 0.0000 0.2184; 0.1667 0.2500 0.2184; 0.0000 0.1667 0.4684; 0.1667 0.4167 0.4684; 0.0000 0.0000 0.7184; 0.1667 0.2500 0.7184; 0.0000 0.1667 0.9684; 0.1667 0.4167 0.9684; 0.0000 0.5000 0.2184; 0.1667 0.7500 0.2184; 0.0000 0.6667 0.4684; 0.1667 0.9167 0.4684; 0.0000 0.5000 0.7184; 0.1667 0.7500 0.7184; 0.0000 0.6667 0.9684; 0.1667 0.9167 0.9684; 0.3333 0.0000 0.2184; 0.5000 0.2500 0.2184; 0.3333 0.1667 0.4684; 0.5000 0.4167 0.4684; 0.3333 0.0000 0.7184; 0.5000 0.2500 0.7184; 0.3333 0.1667 0.9684; 0.5000 0.4167 0.9684; 0.3333 0.5000 0.2184; 0.5000 0.7500 0.2184; 0.3333 0.6667 0.4684; 0.5000 0.9167 0.4684; 0.3333 0.5000 0.7184; 0.5000 0.7500 0.7184; 0.3333 0.6667 0.9684; 0.5000 0.9167 0.9684; 0.6667 0.0000 0.2184; 0.8333 0.2500 0.2184; 0.6667 0.1667 0.4684; 0.8333 0.4167 0.4684; 0.6667 0.0000 0.7184; 0.8333 0.2500 0.7184; 0.6667 0.1667 0.9684; 0.8333 0.4167 0.9684; 0.6667 0.5000 0.2184; 0.8333 0.7500 0.2184; 0.6667 0.6667 0.4684; 0.8333 0.9167 0.4684; 0.6667 0.5000 0.7184; 0.8333 0.7500 0.7184; 0.6667 0.6667 0.9684; 0.8333 0.9167 0.9684"}}, "run_times": ["one route's r²SCAN+rVV10 relaxations and elastic bands in our DFT code, with starts and steps from PET-MAD (96 atoms): 518 s on 4 vCPUs (AMD EPYC).", "a search for paths with PET-MAD, and its r²SCAN+rVV10 saddles in our DFT code (96 atoms): 2,468 s on 8 vCPUs (AMD EPYC).", "a search for paths with PET-MAD, and its r²SCAN+rVV10 saddles in our DFT code (96 atoms): 5,338 s on 16 vCPUs (AMD EPYC).", "r²SCAN+rVV10 single points in our DFT code, with a search for lower electronic states and Bader charges (96 atoms): 150 s on 16 vCPUs (AMD EPYC).", "the phases, bands and saddle relaxed again in r²SCAN, in our DFT code, with steps from PET-MAD (96 atoms): 382 s on 8 vCPUs (AMD EPYC).", "r²SCAN single points in our DFT code, with a search for lower electronic states (96 atoms): 31 s on 16 vCPUs (AMD EPYC).", "the phases, bands and saddle relaxed again in PBEsol, in our DFT code, with steps from PET-MAD (96 atoms): 293 s on 8 vCPUs (AMD EPYC).", "PBEsol single points in our DFT code, with a search for lower electronic states (96 atoms): 25 s on 16 vCPUs (AMD EPYC).", "the phases, bands and saddle relaxed again in LDA, in our DFT code, with steps from PET-MAD (96 atoms): 295 s on 8 vCPUs (AMD EPYC).", "LDA single points in our DFT code, with a search for lower electronic states (96 atoms): 19 s on 16 vCPUs (AMD EPYC).", "HSE06 single points in our DFT code, with a search for lower electronic states (96 atoms): 22 s on one H200.", "single point with r²SCAN, then the RPA, in our DFT code, 3 runs (4 atoms): 12 to 14 s each on one H200.", "r²SCAN+rVV10 single points in our DFT code, with a search for lower electronic states and Berry phases (96 atoms): 80 s on 8 vCPUs (AMD EPYC).", "r²SCAN single points in our DFT code, with a search for lower electronic states and Berry phases (96 atoms): 68 s on 16 vCPUs (AMD EPYC).", "PBEsol single points in our DFT code, with a search for lower electronic states and Berry phases (96 atoms): 51 s on 16 vCPUs (AMD EPYC).", "LDA single points in our DFT code, with a search for lower electronic states and Berry phases (96 atoms): 28 s on 16 vCPUs (AMD EPYC)."]}